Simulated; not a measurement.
{"formula": "C20H22N8Pd", "space_group": "P-1", "property": "effective masses", "method": {"name": "r²SCAN+rVV10 without spin–orbit coupling or phonons, as the bare bands' conductivity masses, averaged over each edge's carriers at 300 K", "program": "The DFT code and BoltzTraP2 26.3.1"}, "notes": ["A carrier's mass is the harmonic mean over directions.", "The distance to the next band is the least at one k-point, among the states within 0.1 eV of the edge.", "Values are capped at 50 mₑ. A heavier mass is only rough, and the interpolation's noise can make it far too light.", "Coordinates of k are in the reciprocal axes of the conventional cell.", "The remaining notes are on the crystal's structure and ground state.", "In a crystal of molecules, the gap in r²SCAN+rVV10 was typically 35 to 45% narrower than by G₀W₀ in our tests."], "caution": "Some of these results are doubtful; see the notes after them.", "values": {"electron_mass_mₑ": 3.3, "electron_masses_by_direction_mₑ": {"at 6° from b": 1.3, "at 9° from a": 8.9, "normal to the ab plane": "over 50"}, "electron_density_of_states_mass_mₑ": 5.2, "effective_density_of_conduction_states_at_300_K_per_cm3": 3e+20, "conduction_bottom_at": "zone-boundary point k = (0.5, 0, 0)", "distance_to_the_next_conduction_band_eV": 0.49, "hole_mass_mₑ": 4.3, "hole_masses_by_direction_mₑ": {"along a": 1.5, "normal to the ab plane": 26, "normal to the ac plane": "over 50"}, "hole_density_of_states_mass_mₑ": 6.6, "effective_density_of_valence_states_at_300_K_per_cm3": 4.3e+20, "valence_top_at": "zone-boundary point k = (0.5, 0.5, 0.5)", "distance_to_the_next_valence_band_eV": 0.39}, "structure": {"cell": {"a": 5.494, "b": 8.287, "c": 10.631, "alpha": 88.56, "beta": 78.82, "gamma": 75.45}, "sites": [["Pd", "1a", 0, 0, 0], ["C", "2i", 0.0063, 0.4078, 0.7404], ["C", "2i", 0.0426, 0.7339, 0.199], ["C", "2i", 0.1647, 0.4894, 0.7863], ["C", "2i", 0.2153, 0.285, 0.9478], ["C", "2i", 0.2722, 0.427, 0.8905], ["C", "2i", 0.3039, 0.2089, 0.0594], ["C", "2i", 0.3218, 0.7536, 0.4779], ["C", "2i", 0.3866, 0.8859, 0.6761], ["C", "2i", 0.4638, 0.128, 0.2198], ["C", "2i", 0.4945, 0.2454, 0.432], ["N", "2i", 0.0591, 0.2066, 0.9025], ["N", "2i", 0.2241, 0.0733, 0.1018], ["N", "2i", 0.3255, 0.0198, 0.205], ["N", "2i", 0.4554, 0.2487, 0.1314], ["H", "2i", 0.0822, 0.5464, 0.3404], ["H", "2i", 0.1652, 0.8032, 0.2299], ["H", "2i", 0.1508, 0.7176, 0.5288], ["H", "2i", 0.2028, 0.6024, 0.743], ["H", "2i", 0.1929, 0.8754, 0.718], ["H", "2i", 0.2584, 0.8767, 0.4385], ["H", "2i", 0.3157, 0.2213, 0.485], ["H", "2i", 0.3659, 1.0106, 0.6367], ["H", "2i", 0.3945, 0.4901, 0.9276], ["H", "2i", 0.412, 0.6666, 0.397], ["H", "2i", 0.4415, 0.3684, 0.3901]], "relaxed_in": "r²SCAN+rVV10", "starting_structure": "a measured one from the Crystallography Open Database"}, "ground_state": {"method": "r²SCAN+rVV10", "program": "dft", "energy_above_hull_meV_per_atom": 176, "magnetic_order": "none"}, "notes_on_the_results": {"notes": ["The conduction band comes within 0.02 eV of its bottom at the zone-boundary point k = (0.5, 0, 0.5) too.", "Electrons, whose edge lies at the zone-boundary point k = (0.5, 0, 0): 1.27 mₑ at 6° from b, 8.90 at 9° from a and 120 normal to the ab plane, with a harmonic mean of 3.30. Their band comes within 0.02 eV of that edge at the zone-boundary point k = (0.5, 0, 0.5), where the gap counts as direct. Their density-of-states mass, with all bands and valleys, is 5.18 mₑ. At the edge's own wavevector, the next band lies 0.64 eV higher. Among the states within 0.1 eV of the edge, that vertical distance falls to about 0.49 eV.", "The valence band comes within 0.02 eV of its top at the zone-boundary point k = (0.5, 0, 0.5) too.", "Holes, whose edge lies at the zone-boundary point k = (0.5, 0.5, 0.5): 1.54 mₑ along a, 25.9 normal to the ab plane and 540 normal to the ac plane, with a harmonic mean of 4.34. Their band comes within 0.02 eV of that edge at the zone-boundary point k = (0.5, 0, 0.5), where the gap counts as direct. Their density-of-states mass, with all bands and valleys, is 6.63 mₑ. At the edge's own wavevector, the next band lies 0.49 eV lower. Among the states within 0.1 eV of the edge, that vertical distance falls to about 0.39 eV.", "HSE06 puts a band edge in another valley, so the masses may differ from these.", "The remaining notes are on the crystal's structure and ground state.", "Its volume ends 5% smaller than in the measured structure from which it began. The calculation leaves out thermal and zero-point expansion."], "on_the_method": {"known_error": "We have no test on crystals of molecules or on bands as narrow as its electrons' and holes', whose masses depend strongly on the functional, and whose real carriers often hop as small polarons."}}, "run_times": {"this_property": ["r²SCAN+rVV10 single point with band energies, 6 runs (51 atoms, 24 k-points): from 7 s (bands at 1 k-point) to 41 s (bands at 320 k-points) on 16 vCPUs (AMD EPYC), summing to 2.3 min.", "BoltzTraP2, band interpolation and Boltzmann transport (51 atoms, 4 bands, 599 irreducible k-points): 6 s on 4 vCPUs (AMD EPYC).", "Together these used 37 vCPU-minutes."]}}